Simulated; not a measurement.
{"formula": "Hg2Ge2AsP3", "space_group": "C2", "property": "electronic permittivity and Born charges", "method": {"name": "HSE06 perturbation theory, with the ions held, on the structure from r²SCAN", "program": "dft", "known_error": "In our tests of HSE06 on 19 crystals without moments, the electronic permittivity was typically 2% from the measured one, and at worst 35% too low."}, "notes": ["The structure's stability wasn't tested in HSE06.", "The remaining notes are on the crystal's structure and ground state.", "The ground state's two gaps alone don't show whether spin–orbit coupling has inverted the bands."], "caution": "Some of these results are doubtful; see the notes after them.", "values": {"electronic_permittivity": null, "refractive_index": null, "principal_refractive_indices": null, "birefringence": null, "reflectance_below_the_gap": null, "electronic_polarisability_Å3_per_formula_unit": null, "electronic_permittivity_tensor": null, "born_charges_e": null}, "structure": {"cell": {"a": 12.421, "b": 5.773, "c": 5.803, "beta": 117.37}, "sites": [["Hg", "4c", 0.1303, 0, 0.8684], ["Ge", "4c", 0.1263, 0.4854, 0.38], ["As", "2a", 0, 0.7164, 0], ["P", "2b", 0, 0.2701, 0.5], ["P", "4c", 0.2494, 0.2365, 0.282]], "relaxed_in": "r²SCAN", "starting_structure": "a calculated one from the Open Quantum Materials Database"}, "ground_state": {"method": "r²SCAN", "program": "dft", "energy_above_hull_meV_per_atom": 22, "magnetic_order": "none"}, "notes_on_the_results": {"notes": ["The numbers that follow are only as calculated, and are too unsure to count as results. The response to a field didn't converge with the k-points of our usual mesh, and no finer one was run.", "Electronic permittivity ε∞, with the ions held: 12.46 along b, and from 12.14 to 13.02 in the plane of a and c, with a mean of 12.54. Well below the gap and above the vibrations, the mean gives a refractive index of 3.541, and the birefringence is 0.125.", "Born charges in e, as means over directions: Hg +2.58, Ge +2.09, As −1.94, P1 −2.50 (principal values −2.83, −2.42 and −2.24), P2 −2.44 (principal values −2.72, −2.46 and −2.15).", "Where the gap without exact exchange is narrow or closed, as it is here, HSE06's electronic permittivity can be far off.", "Spin–orbit coupling may invert the bands, and these values, which leave it out, could then be far off.", "The remaining notes are on the crystal's structure and ground state.", "In r²SCAN, a gap as narrow as this crystal's is often half the real one, or less."]}, "run_times": {"this_property": ["HSE06 single point (8 atoms, 50 k-points): 21 s on 16 vCPUs (AMD EPYC).", "HSE06 DFPT permittivity and Born charges with their ground state (8 atoms, 50 k-points): 21 min on 16 vCPUs (AMD EPYC).", "Together these used 5.7 vCPU-hours."]}}